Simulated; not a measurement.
{"formula": "Ba2SnS4", "space_group": "P2_1/m", "property": "refractive index and optical absorption", "method": {"name": "r²SCAN+rVV10 by independent particles, moved to HSE06's gap, without excitons, local fields, phonons or spin–orbit coupling", "program": "dft", "known_error": "In our tests on 54 crystals with direct gaps over 1.2 eV, it missed the refractive index measured below the gap by 3% on average, while Abbe numbers were about a quarter too high, and absorption near the edge was often only half the measured."}, "notes": ["The onsets share the error of HSE06's gap. In our tests on 150 semiconductors to which it gave 1 to 4 eV, HSE06 missed the measured gap by 0.3 eV on average, and was up to about 1 eV too narrow in ionic ones.", "The remaining notes are on the crystal's structure and ground state.", "The gap in r²SCAN+rVV10 is typically 20 to 30% too narrow, by our tests."], "caution": "The crystal's structure or ground state is in some doubt; see the notes after the results.", "structure": {"cell": {"a": 7.099, "b": 6.939, "c": 8.787, "beta": 108.69}, "sites": [["Ba", "2e", 0.2174, 0.25, 0.0524], ["Ba", "2e", 0.2713, 0.25, 0.5684], ["Sn", "2e", 0.7742, 0.25, 0.2026], ["S", "2e", 0.5764, 0.25, 0.3761], ["S", "2e", 0.5958, 0.25, 0.9215], ["S", "4f", -0.0031, 0.0119, 0.7351]], "relaxed_in": "r²SCAN+rVV10", "starting_structure": "a calculated one from the Alexandria database"}, "values": {"refractive_index_at_long_wavelengths": 2.21, "electronic_permittivity": 4.86, "refractive_index_at_589_nm": 2.3, "refractive_index_at_589_nm_by_polarisation": {"along b": 2.28, "perpendicular to the bc plane": 2.3, "along c": 2.34}, "birefringence_at_long_wavelengths": 0.063, "birefringence_at_589_nm": 0.061, "abbe_number": 16, "onset_of_direct_absorption_at_1_per_μm_eV": 3.22, "onset_above_band_gap_eV": 0.05, "onset_of_direct_absorption_at_10_per_μm_eV": 3.94, "direct_absorption_at_589_nm_per_μm": 0, "efficiency_of_an_ideal_solar_cell_0.5_μm_thick_by_direct_absorption_percent": 2.5}, "ground_state": {"method": "r²SCAN+rVV10", "program": "dft", "energy_above_hull_meV_per_atom": 8, "magnetic_order": "none"}, "notes_on_the_results": {"notes": ["Every transition is moved up by 0.62 eV, which makes the least direct gap 3.17 eV, as in HSE06. That is also its band gap.", "The transition across r²SCAN+rVV10's least direct gap, at Γ, is allowed: its Kane energy 2|p|²/m is 1.58 eV, as a mean over polarisations.", "Some polarisation reaches 1 per μm at 3.17 eV, and at 3.77 eV all of them do, a spread of 0.60 eV. The first polarisation lies along b and the last at 24° from c, 90° apart.", "Up to 10 eV, the mean ε₂, smoothed by 0.1 eV, has a peak of 10 at 6.9 eV.", "Sunlight (AM1.5G) offers 1.2 mA/cm² above the band gap of 3.17 eV, of which a film 500 nm thick on a mirror, with no reflection at its front, absorbs 1.0. With only the radiative loss of a perfect absorber with that gap, a film's efficiency would be 2.5%.", "The remaining notes are on the crystal's structure and ground state.", "The crystal lies 8 meV per atom above another structure of this formula, one from the Materials Project in space group P2_1/c."]}, "run_times": {"this_property": ["HSE06 single point with band energies (14 atoms, 24 k-points, bands at 2 k-points): 22 s on 16 vCPUs (AMD EPYC).", "r²SCAN+rVV10 single point with independent-particle optics (14 atoms, 48 k-points, 151 bands, k·p interpolation between the k-points): 87 s on 4 vCPUs (AMD EPYC).", "r²SCAN+rVV10 single point with independent-particle optics (14 atoms, 48 k-points, 1 k-point for the optics, 51 empty bands): 43 s on 4 vCPUs (AMD EPYC).", "Together these used 15 vCPU-minutes."]}}